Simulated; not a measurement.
{"title": "Bi in place of Si, by its depth in H-covered Si(110)", "sort": "surface segregation", "process": "epitaxy on Si from the vapour, or its doping, pretreatment or contamination", "equation": "Bi (deep) + Si (shallow) → Bi (shallow) + Si (deep)", "surface": "H-covered Si(110): unreconstructed. Each dangling bond bears H.", "series": [{"series": "surface segregation, as the dopant changes (crystal: Si; face: (110); cover: H)", "what_changes": "the dopant", "here": "Bi"}, {"series": "surface segregation, as the face changes (dopant: Bi; crystal: Si; cover: H)", "what_changes": "the face", "here": "(110)"}, {"series": "surface segregation, as the crystal changes (dopant: Bi; face: (110); cover: H)", "what_changes": "the crystal", "here": "Si"}, {"series": "surface segregation, as the cover changes (dopant: Bi; crystal: Si; face: (110))", "what_changes": "the cover", "here": "H"}], "method": {"slab": "The slab has 9 atomic layers, and was built at the bulk's r²SCAN+rVV10 lattice constants. Its lowest layer is held, as is the underside's ending of H. The top's reconstruction and cover were chosen, and weren't tested against others. The dopant was relaxed from the lattice's sites. No other form, such as an interstitial, was searched for. For this record DFT relaxed all but the 24 held atoms of the slab's 132 (BiSi₁₀₇H₂₄), in a periodic cell of 11.53 by 10.87 Å at 90° (1.25 nm²) that is 30 Å high.", "dft": "Plane-wave PAW DFT in our DFT code, with a cutoff of 510 eV (around which the plane waves fade out), a 2×2 mesh of k-points shifted from Γ by 0.5 and 0.5 of a step, Gaussian smearing of 0.02 eV and a dipole correction. Each gas is one molecule in a box, at the same cutoff. Structures were converged on r²SCAN+rVV10's own forces, to 0.03 eV/Å unless a doubt says otherwise, by our optimiser, in which a learned potential only chooses the next point. Each energy is then a single point with a search for lower electronic states, magnetic ones included. The values in HSE06-D3(BJ), rev-vdW-DF2, RPBE and ωB97M-V are such single points on r²SCAN+rVV10's structures, and not those methods' own minima or saddles. RPBE has no dispersion term, so can put a state that dispersion binds, as it does a large adsorbed molecule, far too high. The values on a finer k-mesh are single points on the same structures.", "search": "Each slab was relaxed by DFT from the built lattice, with no search for rebuilt forms, so a lower form may exist.", "warnings": "The optimiser's points go through the program's interface for dynamics, which can warn of a trajectory's energy whenever the search jumps to an unrelated structure. A real change of electronic state at a given structure shows against its single point, and is then listed as a doubt."}, "known_errors": ["This sort of step missed our check against measurements. Against 6 measured segregation enthalpies on Si(001) and Ge(001), r²SCAN+rVV10 was off by 0.29 eV on average (53% of their mean size), and too low in 4. On the same structures the error was 0.30 eV (53%) in HSE06-D3(BJ), 0.26 eV (47%) in rev-vdW-DF2, 0.28 eV (51%) in RPBE. Of 9 differences over 0.3 eV between those cases, r²SCAN+rVV10 had the right sign in 8, and was off by 0.39 eV (72%) on average. The references are all one laboratory's, from growth that may not have reached equilibrium, and no compound was checked.", "On our structures, mostly of non-metals, VASP's single points repeated 133 of r²SCAN+rVV10's barriers to 0.008 eV on average (1% of their mean size), and 159 reaction energies to 0.012 eV (1%). A finer k-mesh moved such values by under 0.01 eV on average (under 1%), and by 0.17 eV at most.", "Segregation energies can depend more on the k-mesh than that average, where the dopant gives a carrier. A dopant can also give its carrier to the surface's own states, and its energy then needn't have levelled off by the deep reference's layer.", "Energies are electronic ones, extrapolated to no smearing, with no zero-point, thermal or entropy terms and no spin–orbit coupling. They hold for this slab and coverage, and the slab's size wasn't varied for this case."], "values": [{"quantity": "segregation energy to the top atomic layer", "definition": "The neutral slab's energy with the Bi atom there, less that with it in the sixth atomic layer, so it's negative where the shallower site is favoured. There is one Bi atom to 125 Å² of the face, so neither state is the dilute bulk's. In a covered site the Bi atom starts bonded to that site's H.", "eV": {"r²SCAN+rVV10": 0.09, "HSE06-D3(BJ)": 0.25, "rev-vdW-DF2": 0.04, "RPBE": -0.05, "r²SCAN+rVV10 on a finer k-mesh": 0.17}, "agreement": "The slab's 3 methods with dispersion agree on the sign, and span 0.21 eV. RPBE, without dispersion, has the opposite sign to r²SCAN+rVV10."}, {"quantity": "segregation energy to the second atomic layer", "definition": "As for the value before, at this site.", "eV": {"r²SCAN+rVV10": 0.02, "HSE06-D3(BJ)": 0.09, "rev-vdW-DF2": -0.01, "RPBE": -0.01, "r²SCAN+rVV10 on a finer k-mesh": 0.06}, "agreement": "The slab's 3 methods with dispersion lie on both sides of zero, and span 0.10 eV."}, {"quantity": "segregation energy to the third atomic layer", "definition": "As for the value before, at this site.", "eV": {"r²SCAN+rVV10": 0.01, "HSE06-D3(BJ)": 0.03, "rev-vdW-DF2": 0.0, "RPBE": 0.0, "r²SCAN+rVV10 on a finer k-mesh": 0.02}, "agreement": "The slab's 3 methods with dispersion span 0.03 eV."}, {"quantity": "segregation energy to the fourth atomic layer", "definition": "As for the value before, at this site.", "eV": {"r²SCAN+rVV10": -0.02, "HSE06-D3(BJ)": -0.01, "rev-vdW-DF2": -0.02, "RPBE": -0.02, "r²SCAN+rVV10 on a finer k-mesh": -0.01}, "agreement": "The slab's 3 methods with dispersion agree on the sign, and span 0.01 eV."}, {"quantity": "segregation energy to the top atomic layer, with that site's H gone to the gas as ½ H₂", "definition": "The energy of the slab with a bare Bi atom in its top layer and of half a H₂ molecule, less that of the wholly covered slab with the Bi atom in the sixth atomic layer.", "eV": {"r²SCAN+rVV10": -1.51, "HSE06-D3(BJ)": -1.44, "rev-vdW-DF2": -1.53, "RPBE": -1.65, "r²SCAN+rVV10 on a finer k-mesh": -1.43}, "agreement": "The slab's 3 methods with dispersion agree on the sign, and span 0.09 eV, or 6% of r²SCAN+rVV10's value. RPBE, without dispersion, has the same sign as r²SCAN+rVV10."}], "notes": ["HSE06-D3(BJ)'s values are less sure, since the program warned of the state “Bi in the top atomic layer”, the state “Bi in the third atomic layer”, the state “Bi in the fourth atomic layer” and the state “Bi in the sixth atomic layer” (dispersion reference change, gap may close)."], "states": {"about": "All of these are r²SCAN+rVV10's, unless a key names another method. An atom's number is its place in the cell, and a bonded neighbour is any atom within about 1.3 times the sum of the covalent radii, which at a saddle can be a mere contact. Bader's charges are left out where their basins were doubtful, and on a slab with covalent bonds between like atoms, where their signs can mislead. Löwdin's are on another scale, and are too positive by the electrons that their orbitals miss, as their mean shows. Atoms' moments are Hirshfeld's. A slab's gap and edges are those of the whole thin slab at its k-points, surface states and underside included, so they aren't the material's own. Those points omit Γ, so they can overstate even the slab's gap, and serve only to compare states. Where a molecule has no bound empty level, its LUMO is a state of its box. The dipole is the whole cell's, and is positive where its positive end is on top.", "each": [{"state": "Bi in the top atomic layer", "formula": "BiSi₁₀₇H₂₄", "forms_relaxed_by_dft": 1, "bonded_neighbours_Å": {"Bi5": "H131 1.84, Si3 2.67, Si2 2.67, Si17 3.20"}, "loewdin_charges_e": {"Bi5": 0.21, "mean of all atoms": 0.04}, "moments_muB": {"cell": 1.0, "Si17": 0.42, "H131": 0.14}, "gap_eV": {"r²SCAN+rVV10": 0.92, "HSE06-D3(BJ)": 1.2}, "band_edges_from_the_vacuum_eV": {"r²SCAN+rVV10": {"highest_filled": -4.97, "lowest_empty": -4.05}, "HSE06-D3(BJ)": {"highest_filled": -5.14, "lowest_empty": -3.94}}, "dipole_e_Å": -0.06, "positions_Å": "Si2 3.75 1.25 22.66; Si3 7.79 1.25 22.66; Bi5 5.77 2.80 23.46; Si17 5.77 4.15 20.56; H131 5.77 1.95 25.10"}, {"state": "Bi in the second atomic layer", "formula": "BiSi₁₀₇H₂₄", "forms_relaxed_by_dft": 1, "bonded_neighbours_Å": {"Bi17": "Si21 2.66, Si20 2.66, Si29 2.68, Si5 2.71"}, "loewdin_charges_e": {"Bi17": 0.24, "mean of all atoms": 0.04}, "moments_muB": {"cell": 1.0, "Si5": 0.11}, "gap_eV": {"r²SCAN+rVV10": 0.16, "HSE06-D3(BJ)": 0.25}, "band_edges_from_the_vacuum_eV": {"r²SCAN+rVV10": {"highest_filled": -3.6, "lowest_empty": -3.44}, "HSE06-D3(BJ)": {"highest_filled": -3.52, "lowest_empty": -3.27}}, "dipole_e_Å": 0.16, "positions_Å": "Si5 5.77 2.35 22.98; Bi17 5.77 4.00 20.83; Si20 3.64 5.60 20.70; Si21 7.89 5.60 20.70; Si29 5.77 2.56 18.56"}, {"state": "Bi in the third atomic layer", "formula": "BiSi₁₀₇H₂₄", "forms_relaxed_by_dft": 1, "bonded_neighbours_Å": {"Bi29": "Si26 2.64, Si27 2.64, Si41 2.66, Si17 2.66"}, "loewdin_charges_e": {"Bi29": 0.26, "mean of all atoms": 0.04}, "moments_muB": {"cell": 1.0}, "gap_eV": {"r²SCAN+rVV10": 0.13, "HSE06-D3(BJ)": 0.21}, "band_edges_from_the_vacuum_eV": {"r²SCAN+rVV10": {"highest_filled": -3.69, "lowest_empty": -3.56}, "HSE06-D3(BJ)": {"highest_filled": -3.59, "lowest_empty": -3.38}}, "dipole_e_Å": 0.1, "positions_Å": "Si17 5.77 4.25 20.97; Si26 3.63 1.19 18.76; Si27 7.90 1.19 18.76; Bi29 5.77 2.74 18.78; Si41 5.77 4.25 16.60"}, {"state": "Bi in the fourth atomic layer", "formula": "BiSi₁₀₇H₂₄", "forms_relaxed_by_dft": 1, "bonded_neighbours_Å": {"Bi41": "Si45 2.64, Si44 2.64, Si29 2.65, Si53 2.65"}, "loewdin_charges_e": {"Bi41": 0.26, "mean of all atoms": 0.04}, "moments_muB": {"cell": 1.0}, "gap_eV": {"r²SCAN+rVV10": 0.12, "HSE06-D3(BJ)": 0.21}, "band_edges_from_the_vacuum_eV": {"r²SCAN+rVV10": {"highest_filled": -3.75, "lowest_empty": -3.63}, "HSE06-D3(BJ)": {"highest_filled": -3.66, "lowest_empty": -3.45}}, "dipole_e_Å": 0.05, "positions_Å": "Si29 5.77 2.55 19.02; Bi41 5.77 4.07 16.85; Si44 3.62 5.61 16.84; Si45 7.91 5.61 16.84; Si53 5.77 2.55 14.68"}, {"state": "Bi in the sixth atomic layer", "formula": "BiSi₁₀₇H₂₄", "forms_relaxed_by_dft": 1, "bonded_neighbours_Å": {"Bi65": "Si69 2.64, Si68 2.64, Si77 2.64, Si53 2.65"}, "loewdin_charges_e": {"Bi65": 0.26, "mean of all atoms": 0.04}, "moments_muB": {"cell": 1.0}, "gap_eV": {"r²SCAN+rVV10": 0.12, "HSE06-D3(BJ)": 0.21}, "band_edges_from_the_vacuum_eV": {"r²SCAN+rVV10": {"highest_filled": -3.81, "lowest_empty": -3.69}, "HSE06-D3(BJ)": {"highest_filled": -3.72, "lowest_empty": -3.51}}, "dipole_e_Å": -0.05, "positions_Å": "Si53 5.77 2.55 15.18; Bi65 5.77 4.08 13.02; Si68 3.62 5.61 13.00; Si69 7.91 5.61 13.00; Si77 5.77 2.56 10.86"}, {"state": "Bi in the top atomic layer, without that site's H", "formula": "BiSi₁₀₇H₂₃", "forms_relaxed_by_dft": 1, "bonded_neighbours_Å": {"Bi5": "Si3 2.66, Si2 2.66, Si17 2.69"}, "loewdin_charges_e": {"Bi5": 0.15, "mean of all atoms": 0.04}, "gap_eV": {"r²SCAN+rVV10": 1.49, "HSE06-D3(BJ)": 1.9}, "band_edges_from_the_vacuum_eV": {"r²SCAN+rVV10": {"highest_filled": -4.96, "lowest_empty": -3.47}, "HSE06-D3(BJ)": {"highest_filled": -5.18, "lowest_empty": -3.28}}, "dipole_e_Å": 0.04, "positions_Å": "Si2 3.77 1.30 22.59; Si3 7.76 1.30 22.59; Bi5 5.77 2.98 23.12; Si17 5.77 4.10 20.67"}, {"state": "H₂ in the gas", "formula": "H₂", "bonded_neighbours_Å": {"H1": "H2 0.74"}, "loewdin_charges_e": {"H1": 0.04, "mean of all atoms": 0.04}, "homo_lumo_gap_eV": {"r²SCAN+rVV10": 10.91, "HSE06-D3(BJ)": 11.48}}]}, "run_times": ["r²SCAN+rVV10 relaxation in our DFT code, with the learned potential PET-MAD choosing the steps, 6 runs (131 to 132 atoms): 109 to 880 s each on 16 vCPUs (AMD EPYC, Intel Xeon).", "r²SCAN+rVV10 single point in our DFT code, with a search for lower electronic states, 7 runs (131 to 132 atoms): 131 to 596 s each on 16 vCPUs (AMD EPYC, Intel Xeon).", "r²SCAN+rVV10 relaxation of a molecule in our DFT code, with the learned potential PET-MAD choosing the steps (2 atoms): 15 s on 8 vCPUs (AMD EPYC).", "r²SCAN+rVV10 single point of a molecule in our DFT code, with a search for lower electronic states, 2 runs (2 atoms): 18 to 20 s each on 8 vCPUs (AMD EPYC).", "rev-vdW-DF2 single point in our DFT code, with a search for lower electronic states, 6 runs (131 to 132 atoms): 102 to 773 s each on 16 vCPUs (AMD EPYC, Intel Xeon).", "RPBE single point in our DFT code, with a search for lower electronic states, 6 runs (131 to 132 atoms): 48 to 178 s each on 16 vCPUs (AMD EPYC, Intel Xeon).", "HSE06-D3(BJ) single point in our DFT code, with a search for lower electronic states, 6 runs (131 to 132 atoms): 19 to 27 s each on one H100.", "r²SCAN+rVV10 single point in our DFT code, with a search for lower electronic states, 5 runs (132 atoms): 235 to 434 s each on 32 vCPUs (AMD EPYC).", "ωB97M-V single point in our DFT code, with a search for lower electronic states (131 atoms): 69 s on one H100.", "rev-vdW-DF2 single point of a molecule in our DFT code, with a search for lower electronic states (2 atoms): 9 s on 8 vCPUs (AMD EPYC).", "RPBE single point of a molecule in our DFT code, with a search for lower electronic states (2 atoms): 6 s on 8 vCPUs (AMD EPYC).", "HSE06-D3(BJ) single point of a molecule in our DFT code, with a search for lower electronic states (2 atoms): 9 s on 8 vCPUs (AMD EPYC).", "ωB97M-V single point of a molecule in our DFT code, with a search for lower electronic states (2 atoms): 22 s on 8 vCPUs (AMD EPYC)."]}